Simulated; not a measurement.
{"formula": "La2Cr2C3", "space_group": "C2/m", "property": "magnetic ordering temperature, exchange couplings and magnons", "method": {"name": "r²SCAN linear response, with a classical Monte Carlo", "program": "The DFT code and UppASD 6.0.2"}, "notes": ["The spins are turned slightly, with all the electrons free to relax, and the energy is mapped on E = −Σ J e·e over pairs of unit vectors, so a positive J favours parallel spins.", "The Curie–Weiss temperature is much rougher than an ordering temperature, and can have the wrong sign where couplings compete.", "A coupling's neighbours are the number of such pairs that an atom of its first site has, on average.", "The remaining notes are on the crystal's structure and ground state.", "r²SCAN puts the magnetic metals Cr, Fe and Co too low in energy beside many of their compounds, so one that has been made can seem unstable, most of all where that element is among its competing phases.", "r²SCAN can give a metal moments that are too large, or that the real one lacks, and can choose the wrong order."], "caution": "Some of these results are doubtful; see the notes after them.", "values": {"neel_temperature_K": 294, "mean_field_temperature_K": 453, "curie_weiss_temperature_K": 199, "model_keeps_the_order": true, "magnon_bandwidth_meV": 410, "fastest_magnon_speed_km_per_s": 58, "mean_spins_with_what_they_induce_μB": {"Cr": 0.98}, "chief_couplings": [{"pair": "Cr–Cr", "distance_Å": 2.56, "neighbours": 2, "spins": "opposed", "J_meV": -4.7}, {"pair": "Cr–Cr", "distance_Å": 3.54, "neighbours": 2, "spins": "parallel", "J_meV": 20.3}, {"pair": "Cr–Cr", "distance_Å": 3.73, "neighbours": 1, "spins": "parallel", "J_meV": 38.3}, {"pair": "Cr–Cr", "distance_Å": 5.14, "neighbours": 2, "spins": "parallel", "J_meV": 2.1}, {"pair": "Cr–Cr", "distance_Å": 5.42, "neighbours": 2, "spins": "parallel", "J_meV": -3.7}, {"pair": "Cr–Cr", "distance_Å": 5.54, "neighbours": 4, "spins": "opposed", "J_meV": -3.3}, {"pair": "Cr–Cr", "distance_Å": 6.93, "neighbours": 1, "spins": "parallel", "J_meV": 3.5}]}, "structure": {"cell": {"a": 10.499, "b": 3.538, "c": 6.653, "beta": 122.26}, "sites": [["La", "4i", 0.4259, 0, 0.6657], ["Cr", "4i", 0.1993, 0, 0.0783], ["C", "2a", 0, 0, 0], ["C", "4i", 0.2069, 0, 0.7822]], "relaxed_in": "r²SCAN", "starting_structure": "a calculated one from the Alexandria database"}, "ground_state": {"method": "r²SCAN", "program": "dft", "energy_above_hull_meV_per_atom": 42, "magnetic_order": "antiferromagnetic"}, "notes_on_the_results": {"notes": ["In this calculation it is a metal.", "All of one atom's couplings add up to: Cr +117 meV. In such a sum each counts as positive where it favours this order. The model fades them out between 12 and 24 Å, and each sum is of the faded ones, though the chief couplings are given whole. In the model, parallel spins lie 33 meV per spin above this order, with the structure held.", "In the model this order is stable against every small turn, so no spiral, canting or other order lies lower.", "Moments this small change their size as they turn, which the model leaves out, so the temperatures may be wrong by a factor of two or more.", "The magnons are from linear spin-wave theory without anisotropy. The long waves' speed in the slowest direction couldn't be settled. The higher magnons would be broadened by the electrons' spin flips. The model holds these small moments at a fixed size, so its magnons may be far off.", "The response is on a k-mesh of 540 points, with a smearing of 0.1 eV.", "A metal's distant couplings converge slowly. In our test on 142 metals of up to 16 atoms, by the force theorem, a k-mesh 1.5 times as fine, with the couplings faded out by 36 Å, changed the mean-field temperature by a median 1%. It changed those stiffnesses and magnon speeds that we would give as values by a median 3%, and one in ten by over 14%, and it reversed the order's stability against small turns in 9 of the metals.", "The remaining notes are on the crystal's structure and ground state.", "Another structure of this formula, one built by analogy with a form of Sm₂Cr₂C₃, in space group C2/m too but with its atoms arranged differently, lies 21 meV per atom below the crystal."]}, "run_times": {"this_property": ["r²SCAN single point (14 atoms, 80 k-points, spin-polarised, light settings): 16 s on 4 vCPUs (Intel Xeon).", "r²SCAN single point with exchange couplings (14 atoms, 540 k-points, spin-polarised): 14 min on 16 vCPUs (Intel Xeon).", "UppASD, classical Heisenberg Monte Carlo temperature scan with the model's ground state and spin waves (4 spins and 2,256 couplings per cell, supercells of some thousands of spins): 6.4 min on 2 vCPUs (AMD EPYC).", "Together these used 3.9 vCPU-hours."]}}